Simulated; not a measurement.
{"formula": "Co4NiIr4", "space_group": "I4/mmm", "property": "magnetic ground state among collinear orders", "method": {"name": "r²SCAN", "program": "dft", "known_error": "On metals of V to Ni other than oxides and halides in our tests, it told rightly whether a magnet has a net moment or is an antiferromagnet in 82 of 96, made strong magnets' net moments 14% too large on average, and gave moments to 13 of 22 that have no magnetic order. Its competing phases and elements may have used any of our builds. Put on one zero, their energies agreed within 0.13 meV per atom in nine of ten, but about one magnetic run in fifty ended in another state."}, "notes": ["The moments are spins alone, and a site's is that within a sphere whose radius is about 0.4 of its atom's shortest bond.", "The values with spin–orbit coupling rest on a further run, with no atom moved and the spins started along c. All the others leave it out.", "r²SCAN puts the magnetic metals Cr, Fe and Co too low in energy beside many of their compounds, so one that has been made can seem unstable, most of all where that element is among its competing phases.", "Plain r²SCAN's moments in the antiferromagnetic metals that we tested were about right where the measured ones are large, but 1 to 2 μB too high where those are about 2 μB or less. Plain r²SCAN also gives moments, small or large, to many metals that have no magnetic order."], "caution": "Some of these results are doubtful; see the notes after them.", "values": {"magnetic_order": "antiferromagnetic", "kind_of_order_is_decided_in_this_method": true, "net_moment_μB_per_formula_unit": 0.0, "site_moments_μB": {"Co": [1.95, -1.95]}, "with_spin_orbit": {"sizes_of_spin_moments_μB": {"Co": 1.94}}, "without_it_on_the_same_k_points": {"sizes_of_spin_moments_μB": {"Co": 1.96}}, "list_of_orders": [{"order": "the ground state's order (spins opposed in none of the Co–Co pairs at 2.45 Å, none at 2.52 Å and all at 3.79 Å)", "energy_meV_per_magnetic_atom": -15.0}, {"order": "spins opposed in none of the Co–Co pairs at 2.45 Å, none at 2.52 Å and half at 3.79 Å", "energy_meV_per_magnetic_atom": -10.4}, {"order": "parallel spins", "energy_meV_per_magnetic_atom": 0}, {"order": "spins opposed in none of the Co–Co pairs at 2.45 Å, half at 2.52 Å and half at 3.79 Å", "energy_meV_per_magnetic_atom": 87}, {"order": "spins opposed in all of the Co–Co pairs at 2.45 Å, half at 2.52 Å and all at 3.79 Å", "energy_meV_per_magnetic_atom": 132}]}, "structure": {"cell": {"a": 7.821, "c": 3.654}, "sites": [["Co", "8i", 0.339, 0, 0], ["Ni", "2a", 0, 0, 0], ["Ir", "8h", 0.3348, 0.3348, 0]], "relaxed_in": "r²SCAN", "starting_structure": "a calculated one from the Alexandria database"}, "ground_state": {"method": "r²SCAN", "program": "dft", "energy_above_hull_meV_per_atom": 54}, "notes_on_the_results": {"notes": ["By their coarse meshes of k-points, the list's energies can be several meV off.", "Spins are parallel out to 3.65 Å, and opposed in all of the Co–Co pairs at 3.75 Å and in none at 4.44 Å. The spins form (100) layers 1.4 Å apart, three up and three down.", "This is the lowest state found from 15 collinear starts. The list's distances and energies, per Co, are from rougher runs with fewer k-points, on the structure relaxed from parallel spins. With the two compared states relaxed and with the full k-points, this state lies 21 meV per Co below parallel spins. The list leaves out further states, from +92 up."]}}